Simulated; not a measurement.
{"formula": "LaBr3", "space_group": "P6_3/m", "property": "relaxed structure and ground state", "method": {"name": "PBE", "program": "dft", "in_general": "The crystal is relaxed with density functional theory in a plane-wave PAW code, using PBE, a GGA functional, with spin. DFT starts from a learned potential's guess (PET-MAD or PET-OMat) where that lies near the starting structure, and from the starting structure too where the guess goes far. A few collinear magnetic orders are tried wherever a moment survives, and the relaxation keeps the starting symmetry unless such an order lowers it. All this is at 0 K, for perfectly ordered crystals, without zero-point energy, spin–orbit coupling, a Hubbard U or long-range dispersion forces."}, "values": {"volume_Å3_per_atom": 32.29, "density_g_per_cm3": 4.87, "formation_energy_eV_per_atom": -2.021, "band_gap_eV": 2.96, "least_direct_gap_eV": 3.02, "magnetic_order": "none"}, "structure": {"cell": {"a": 8.143, "c": 4.498}, "sites": [["La", "2c", "1/3", "2/3", 0.25], ["Br", "6h", 0.3894, 0.0878, 0.25]], "relaxed_in": "PBE", "starting_structure": "a measured one from the Crystallography Open Database", "before_relaxation": {"space_group": "P6_3/m", "cell": {"a": 7.965, "c": 4.512}, "sites": [["La", "2c", "1/3", "2/3", 0.25], ["Br", "6h", 0.3851, 0.0863, 0.25]]}}, "measured": ["Measured at an unlisted temperature: a = 7.965 Å and c = 4.512 Å (Krämer et al., Zeitschrift für anorganische und allgemeine Chemie 575, 61, 1989; COD 1540318). The relaxed volume is 4.2% larger. In the measured cell, the relaxed fractional coordinates put every atom within 0.03 Å of its measured place."], "notes_on_the_results": {"notes": ["Relaxed LaBr₃: space group P6_3/m, 8 atoms in the primitive cell, 32.29 Å³ per atom, 4.87 g/cm³", "Neighbours: La has 9 Br (6 at 3.10 and 3 at 3.23 Å) [LaBr₉ tricapped trigonal prism]. Br has 3 La (2 at 3.10 and 1 at 3.23 Å).", "Formation energy: −2.021 eV per atom, from double hcp La (space group P6_3/mmc) and solid Br₂ (space group Cmce).", "Magnetism: no moments survive from a start with parallel spins.", "Band gap (PBE): 2.96 eV, indirect, from Γ to A. The least direct gap is 3.02 eV, at Γ."]}, "run_times": {"this_calculation": ["PBE single point, 2 runs (8 atoms): 7 s (225 k-points) and 19 s (45 k-points, spin-polarised) on 4 vCPUs (Intel Xeon).", "PBE relaxation (8 atoms, 45 k-points, 4 steps): 6 s on 4 vCPUs (Intel Xeon).", "PBE single point with band energies, 2 runs (8 atoms, 45 k-points): 4 s (bands at 12 k-points) and 10 s (bands at 58 k-points) on 4 vCPUs (AMD EPYC).", "Together these used 3.1 vCPU-minutes."]}}